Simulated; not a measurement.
{"formula": "SrAgZn2", "space_group": "Pmn2_1", "property": "relaxed structure and formation energy", "method": {"name": "r²SCAN", "program": "dft", "known_error": "On alloys and other crystals with few anions or none in our tests, it missed measured formation enthalpies by 0.05 eV per atom and volumes by 1.5% on average. Its competing phases and elements may have used any of our builds. Put on one zero, their energies agreed within 0.13 meV per atom in nine of ten, but about one magnetic run in fifty ended in another state."}, "notes": ["A learned potential took the relaxation's first steps, and DFT finished it. No distortion of lower symmetry was looked for, except any that an order of spins or orbitals brings, so the crystal may be unstable against one.", "The hull is built from a list of measured and predicted phases of these elements, in the same method. Most of those were relaxed by a learned potential and then loosely by DFT, which in a few left the potential's cell as it was.", "In our tests the cohesive energies of 22 transition metals missed by 0.4 eV per atom on average, and a compound carries its elements' errors in proportion.", "The states at the Fermi level are averaged over about 0.1 eV.", "A label such as Zn1 counts that element's sites, in the structure's order.", "The formation energy is relative to fcc Sr (ferromagnetic in r²SCAN, unlike the real metal; the moments lower that metal by about 8 meV per Sr atom), fcc Ag and hcp Zn.", "Our list of phases has no other structure of this formula, so none was compared."], "structure": {"cell": {"a": 4.48, "b": 6.157, "c": 6.685}, "sites": [["Sr", "2a", 0, 0.1119, 0], ["Ag", "2a", 0, 0.6121, 0.2054], ["Zn", "2a", 0, 0.3174, 0.4987], ["Zn", "2a", 0, 0.6148, 0.7947]], "relaxed_in": "r²SCAN", "before_relaxation": {"source": "a calculated one from the Open Quantum Materials Database", "space_group": "Pmn2_1", "cell": {"a": 4.562, "b": 6.164, "c": 6.551}, "sites": [["Sr", "2a", 0, 0.1131, 0], ["Ag", "2a", 0, 0.618, 0.2143], ["Zn", "2a", 0, 0.2956, 0.4994], ["Zn", "2a", 0, 0.6218, 0.7849]]}}, "values": {"formation_energy_eV_per_atom": -0.217, "energy_above_hull_meV_per_atom": 54, "cohesive_energy_eV_per_atom": 2.12, "band_gap_eV": 0.0, "states_at_fermi_level_per_eV_per_atom": 0.43, "unenhanced_sommerfeld_coefficient_mJ_per_K2_per_mol_of_atoms": 1.02, "density_g_per_cm3": 5.88, "volume_Å3_per_atom": 23.05, "magnetic_order": "none", "dimensions_of_bonding": 3, "is_polar": true, "nearest_neighbours_Å": {"Zn–Zn": 2.66, "Ag–Zn": 2.67, "Sr–Zn": 3.35}, "neighbours": {"Sr": "8 Zn at 3.35 to 3.58 Å and 4 Ag (2 at 3.37 and 2 at 3.43 Å)", "Ag": "6 Zn (3 at 2.67, 2 at 2.71 and 1 at 2.75 Å) and 4 Sr (2 at 3.37 and 2 at 3.43 Å)", "Zn1": "3 Zn (2 at 2.66 and 1 at 2.70 Å), 3 Ag at 2.67 Å and 4 Sr (2 at 3.46, 1 at 3.57 and 1 at 3.58 Å)", "Zn2": "3 Zn (2 at 2.66 and 1 at 2.70 Å), 3 Ag (2 at 2.71 and 1 at 2.75 Å) and 4 Sr (1 at 3.35, 1 at 3.39 and 2 at 3.42 Å)"}, "lowest_mixture_of_other_formulas": [{"formula": "SrZn5", "space_group": "Pnma", "share_of_atoms": 0.6, "formation_energy_eV_per_atom": -0.26, "structure_is_from": "the Materials Project"}, {"formula": "SrAg2", "space_group": "Imma", "share_of_atoms": 0.3, "formation_energy_eV_per_atom": -0.287, "structure_is_from": "the Materials Project"}, {"formula": "SrAg", "space_group": "Pnma", "share_of_atoms": 0.1, "formation_energy_eV_per_atom": -0.289, "structure_is_from": "the Materials Project"}], "energy_above_that_mixture_meV_per_atom": 54}, "notes_on_the_results": {"notes": ["No lower state came from starting with parallel spins."]}, "run_times": {"relaxation_and_ground_state": ["The learned potential PET-MAD, first guess at the structure, which DFT may not use (8 atoms): 13 s on 4 vCPUs (AMD EPYC).", "r²SCAN single point, 5 runs (8 atoms): from 12 s (200 k-points, light settings) to 46 s (480 k-points) on 4 vCPUs (Intel Xeon), summing to 2.5 min.", "r²SCAN relaxation, 2 runs (8 atoms): 6 s (192 k-points, 4 steps) and 9 s (480 k-points, 3 steps) on 16 vCPUs (AMD EPYC).", "r²SCAN single point with band energies (8 atoms, 250 k-points, bands at 220 k-points): 8 s on 16 vCPUs (AMD EPYC).", "Together these used 17 vCPU-minutes."]}}